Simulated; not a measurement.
{"formula": "Sr3PtO6", "space_group": "R-3", "property": "electric field gradients and quadrupole couplings", "method": {"name": "r²SCAN", "program": "dft", "known_error": "In our tests on 74 crystals, none a known magnet or with a U, 83 quadrupole couplings lay typically 10% from the measured ones, but small ones can be far off, and in four salts with nearly degenerate d orbitals Fe's Mössbauer splittings were mostly 1.6 to 3 times too large."}, "notes": ["The gradients are for atoms at rest. Vzz is the tensor's principal value of largest size. A coupling is the size of eQVzz/h, for the isotope's tabulated quadrupole moment Q (Stone, IAEA, INDC(NDS)-0833, 2021). A site's number counts its element's sites in the structure's order.", "Spin–orbit coupling is left out, which can move the gradients at and beside Pt. In our tests it moved some heavy elements' by next to nothing, and Bi's in Bi₂Se₃ by over half.", "The gradients are those of the magnetic state, whose order, uneven filling of the orbitals or slight distortion can give a site a gradient or an asymmetry that the structure's symmetry forbids. Where it makes a site's atoms differ, the largest is given. An NQR line leaves out the hyperfine field of that order, which would split it.", "The remaining notes are on the crystal's structure and ground state.", "Without a U, r²SCAN can turn an insulating oxide or halide with moments into a metal.", "The magnetic orders were compared without spin–orbit coupling, which is strong on Pt, and can change which is lowest.", "r²SCAN can give a metal moments that are too large, or that the real one lacks, and can choose the wrong order."], "caution": "Some of these results are doubtful; see the notes after them.", "values": {"sites": {"Sr": {"Vzz_1e21_V_per_m2": -3.25, "asymmetry": 0.98, "isotope": "87Sr", "quadrupole_coupling_size_MHz": 24.0, "highest_NQR_line_MHz": 3.67}, "Pt1": {"Vzz_1e21_V_per_m2": null}, "Pt2": {"Vzz_1e21_V_per_m2": null}, "O1": {"Vzz_1e21_V_per_m2": 10.8, "asymmetry": 0.04, "Vzz_axis": "towards a neighbouring Pt", "isotope": "17O", "quadrupole_coupling_size_MHz": 6.67, "highest_NQR_line_MHz": 2.0}, "O2": {"Vzz_1e21_V_per_m2": 10.5, "asymmetry": 0.1, "Vzz_axis": "towards a neighbouring Pt", "isotope": "17O", "quadrupole_coupling_size_MHz": 6.53, "highest_NQR_line_MHz": 1.95}}}, "structure": {"cell": {"a": 9.88, "c": 11.34}, "sites": [["Sr", "18f", 0.0409, 0.2696, 0.2014], ["Pt", "3a", 0, 0, 0], ["Pt", "3b", 0, 0, 0.5], ["O", "18f", 0.0266, 0.175, 0.9006], ["O", "18f", 0.0264, 0.1779, 0.405]], "relaxed_in": "r²SCAN", "starting_structure": "a calculated one from the Alexandria database"}, "ground_state": {"method": "r²SCAN", "program": "dft", "energy_above_hull_meV_per_atom": 63, "magnetic_order": "ferromagnetic"}, "notes_on_the_results": {"notes": ["In 10²¹ V/m², Vzz comes out as −5.09 (asymmetry 0.00) at Pt1 and +1.16 (asymmetry 0.00) at Pt2. That isn't given as a value, since it's what is left of large parts that cancel, on which our codes have disagreed.", "By Löwdin's projections, O1's p orbital along the axis of Vzz holds 1.48 electrons, and the two across it 1.72 each on average; O2's p orbital along the axis of Vzz holds 1.48 electrons, and the two across it 1.71 each on average. These counts move charge from anions to cations, so they compare only between sites with like neighbours, and to about 0.03 electron. In our tests such counts followed large changes of a gradient, but not always those of about 10%.", "At Sr, a coarser mesh of k-points may change the gradient by up to a quarter, or by 0.04 × 10²¹ V/m² where it is small.", "Where the asymmetry is near 1, Vzz's sign and axis say little.", "The remaining notes are on the crystal's structure and ground state.", "Spin–orbit coupling takes the ground state's density of states at the Fermi level from 0.61 to 0.30 per eV per atom. So large a change may come from a sharp peak, and is then unreliable.", "By the formula's charges, its Pt has four 5d electrons, and in an octahedron spin–orbit coupling usually leaves such an ion with no moment (J = 0). So the real crystal may well have no moments on Pt, and no order of them. In our tests K₂OsBr₆ and Ba₂YIrO₆ kept their moments even with the coupling, though both are really non-magnetic (Warzanowski et al., doi:10.1103/PhysRevB.108.125120, 2023; and Hammerath et al., arXiv:1707.06027, 2017)."]}, "run_times": {"this_property": ["r²SCAN single point with electric field gradients, 2 runs (20 atoms, spin-polarised): 63 s (275 k-points) and 99 s (648 k-points) on 16 vCPUs (AMD EPYC).", "r²SCAN single point (20 atoms, 8×8×8 k-mesh, spin-polarised): 83 s on 16 vCPUs (AMD EPYC).", "Together these used 65 vCPU-minutes."]}}